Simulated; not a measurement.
{"formula": "La2NiP2", "space_group": "P6_3/mmc", "property": "Bader charges", "method": {"name": "r²SCAN, with Bader's analysis of the density", "program": "our DFT code", "known_error": "In our tests on over 100 crystals, our DFT code's and VASP's mean charges of an element differed by 0.01 e in the median, and by about 0.3 e at most, in perchlorates, where our DFT code's match a calculation with all the electrons."}, "notes": ["Sites are numbered by element in the order of the structure's list, and are given only where an element's atoms differ by 0.05 e or more.", "A Bader charge is not an oxidation state: in a salt it's usually smaller, and in an alloy it also counts how the atoms share the space.", "Our own script averages the atoms' charges, and gives any maximum of the density on a bond between two like atoms of a non-metal or metalloid to those atoms.", "Electrons between the atoms, as in an electride, count as an atom's unless the density has a maximum there."], "structure": {"cell": {"a": 4.121, "c": 15.273}, "sites": [["La", "4f", "1/3", "2/3", 0.6178], ["Ni", "2b", 0, 0, 0.25], ["P", "2a", 0, 0, 0], ["P", "2c", "1/3", "2/3", 0.25]], "relaxed_in": "r²SCAN", "starting_structure": "a calculated one from the Alexandria database"}, "values": {"mean_charges_e": {"La": 1.64, "Ni": -0.27, "P": -1.5}, "charges_of_unlike_sites_e": {"P1": -1.71, "P2": -1.28}, "mean_basin_volumes_Å3": {"La": 21.5, "Ni": 15.5, "P": 26.9}}, "ground_state": {"method": "r²SCAN", "program": "our DFT code", "energy_above_hull_meV_per_atom": 30, "magnetic_order": "none"}, "run_times": {"this_property": ["Our DFT code, r²SCAN single point with Bader charges (10 atoms, 576 k-points): 30 s on 4 vCPUs (AMD EPYC)."]}}